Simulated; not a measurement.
{"formula": "CaY2O4", "space_group": "Cmcm", "property": "Bader charges", "method": {"name": "r²SCAN, with Bader's analysis of the density", "program": "our DFT code", "known_error": "In our tests on over 100 crystals, our DFT code's and VASP's mean charges of an element differed by 0.01 e in the median, and by about 0.3 e at most, in perchlorates, where our DFT code's match a calculation with all the electrons."}, "notes": ["A Bader charge is not an oxidation state: in a salt it's usually smaller, and in an alloy it also counts how the atoms share the space.", "Our own script averages the atoms' charges, and gives any maximum of the density on a bond between two like atoms of a non-metal or metalloid to those atoms.", "The remaining notes are on the crystal's structure and ground state.", "The gap in r²SCAN is typically 20 to 30% too narrow, by our tests."], "caution": "The crystal's structure or ground state is in some doubt; see the notes after the results.", "values": {"mean_charges_e": {"Ca": 1.58, "Y": 2.17, "O": -1.48}, "mean_basin_volumes_Å3": {"Ca": 12.2, "Y": 12.4, "O": 15.4}}, "structure": {"cell": {"a": 3.299, "b": 10.991, "c": 10.884}, "sites": [["Ca", "4c", 0, 0.1122, 0.25], ["Y", "8f", 0, 0.3677, 0.0745], ["O", "4a", 0, 0, 0], ["O", "4c", 0, 0.4673, 0.25], ["O", "8f", 0, 0.2673, 0.6133]], "relaxed_in": "r²SCAN", "starting_structure": "a calculated one from the Materials Project"}, "ground_state": {"method": "r²SCAN", "program": "our DFT code", "energy_above_hull_meV_per_atom": 74, "magnetic_order": "none"}, "notes_on_the_results": {"notes": ["The remaining notes are on the crystal's structure and ground state.", "Another structure of this formula, one from the Materials Project in space group Fd-3m, lies 17 meV per atom below the crystal."]}, "run_times": {"this_property": ["Our DFT code, r²SCAN single point with Bader charges (14 atoms, 192 k-points): 20 s on 4 vCPUs (AMD EPYC)."]}}